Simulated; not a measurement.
{"title": "H* → H(g), at a surface As atom on GaAs(001)-β2(2×4)", "sort": "desorption of a radical", "process": "epitaxy on GaAs from the vapour, or its doping, pretreatment or contamination", "equation": "H* → H(g)", "surface": "GaAs(001)-β2(2×4): two As dimers on top and one in a trench. It is clean but for the reacting site. The site is the two atoms of one dimer (As and As), of which the first bears H and the second nothing. The step takes place at the first of those two atoms. That dimer is a top one. In the equation, * marks a group on the surface.", "series": [{"series": "desorption of a radical, as the reaction changes (crystal: GaAs; face: (001)-β2(2×4); cover of the other sites: none; other atom's group: nothing; at a surface As atom)", "what_changes": "the reaction", "here": "H* → H(g)"}, {"series": "desorption of a radical, as the face changes (reaction: H* → H(g); crystal: GaAs; cover of the other sites: none; other atom's group: nothing)", "what_changes": "the face", "here": "(001)-β2(2×4), at a surface As atom"}, {"series": "desorption of a radical, as the crystal changes (reaction: H* → H(g); face: (001)-β2(2×4); cover of the other sites: none; other atom's group: nothing; at a surface As atom)", "what_changes": "the crystal", "here": "GaAs"}, {"series": "desorption of a radical, as the site changes (reaction: H* → H(g); crystal: GaAs; face: (001)-β2(2×4); cover of the other sites: none; other atom's group: nothing)", "what_changes": "the site", "here": "at a surface As atom"}], "method": {"slab": "The slab has 7 atomic layers, and was built at the bulk's r²SCAN+rVV10 lattice constants. Its lowest two layers are held, as is the underside's ending of H on three dangling bonds in four. The top's reconstruction and cover were chosen, and weren't tested against others. For this record DFT relaxed all but the 56 held atoms of the slab's 125 (Ga₄₄As₅₆H₂₅), in a periodic cell of 15.97 by 15.97 Å at 90° (2.55 nm²) that is 22.5 Å high.", "dft": "Plane-wave PAW DFT in our DFT code, with a cutoff of 510 eV (around which the plane waves fade out), the single k-point (0.25, 0.25), Gaussian smearing of 0.02 eV and a dipole correction. Each gas is one molecule in a box, at the same cutoff. Structures were converged on r²SCAN+rVV10's own forces, to 0.03 eV/Å unless a doubt says otherwise, by our optimiser, in which a learned potential only chooses the next point. Each energy is then a single point with a search for lower electronic states, magnetic ones included. The values in HSE06-D3(BJ), rev-vdW-DF2, RPBE and ωB97M-V are such single points on r²SCAN+rVV10's structures, and not those methods' own minima or saddles. RPBE has no dispersion term, so can put a state that dispersion binds, as it does a large adsorbed molecule, far too high.", "search": "Where a state's sites or forms were searched, that was done with the potential PET-MAD (PET-MAD-S 1.6, learned from r²SCAN without spin), with D3(BJ) added. DFT relaxed the lowest few, and its lowest is given, passing over any that were seen to have split or swapped atoms. A lower form may exist.", "warnings": "The optimiser's points go through the program's interface for dynamics, which can warn of a trajectory's energy whenever the search jumps to an unrelated structure. A real change of electronic state at a given structure shows against its single point, and is then listed as a doubt."}, "known_errors": ["Too few measurements were found to check this sort of step. Against the measured barrier to methyl's desorption from GaAs(001), whose face and coverage needn't be ours, r²SCAN+rVV10 was 0.37 eV too low (19% of its size). On the same structures the error was 0.26 eV (13%) in HSE06-D3(BJ), 0.36 eV (18%) in rev-vdW-DF2, 0.74 eV (38%) in RPBE.", "On our structures, mostly of non-metals, VASP's single points repeated 133 of r²SCAN+rVV10's barriers to 0.008 eV on average (1% of their mean size), and 159 reaction energies to 0.012 eV (1%). A finer k-mesh moved such values by under 0.01 eV on average (under 1%), and by 0.17 eV at most.", "Energies are electronic ones, extrapolated to no smearing, with no zero-point, thermal or entropy terms and no spin–orbit coupling. They hold for this slab and coverage, and the slab's size wasn't varied for this case."], "values": [{"quantity": "desorption energy", "definition": "The energy that it takes to break the As–H bond and carry the radical to the gas, with the surface relaxed before and after. No path between the two was calculated.", "eV": {"r²SCAN+rVV10": 1.8, "HSE06-D3(BJ)": 1.73, "rev-vdW-DF2": 1.82, "RPBE": 1.59}, "agreement": "The slab's 3 methods with dispersion agree on the sign, and span 0.09 eV, or 5% of r²SCAN+rVV10's value. RPBE, without dispersion, has the same sign as r²SCAN+rVV10."}], "states": {"about": "All of these are r²SCAN+rVV10's, unless a key names another method. An atom's number is its place in the cell, and a bonded neighbour is any atom within about 1.3 times the sum of the covalent radii, which at a saddle can be a mere contact. Bader's charges are left out where their basins were doubtful, and on a slab with covalent bonds between like atoms, where their signs can mislead. Löwdin's are on another scale, and are too positive by the electrons that their orbitals miss, as their mean shows. Atoms' moments are Hirshfeld's. A slab's gap and edges are those of the whole thin slab at its k-points, surface states and underside included, so they aren't the material's own. Those points omit Γ, so they can overstate even the slab's gap, and serve only to compare states. The dipole is the whole cell's, and is positive where its positive end is on top.", "each": [{"state": "the surface before", "formula": "Ga₄₄As₅₆H₂₅", "forms_relaxed_by_dft": 2, "bonded_neighbours_Å": {"As4": "H125 1.51, As6 2.48, Ga13 2.52, Ga14 2.53", "H125": "As4 1.51"}, "loewdin_charges_e": {"As4": 0.16, "H125": 0.05, "mean of all atoms": 0.03}, "moments_muB": {"cell": 1.0, "Ga14": 0.48}, "gap_eV": {"r²SCAN+rVV10": 0.85, "HSE06-D3(BJ)": 1.14}, "band_edges_from_the_vacuum_eV": {"r²SCAN+rVV10": {"highest_filled": -4.91, "lowest_empty": -4.06}, "HSE06-D3(BJ)": {"highest_filled": -5.01, "lowest_empty": -3.87}}, "dipole_e_Å": -0.64, "positions_Å": "As4 8.04 6.87 15.23; As6 8.02 9.32 15.59; Ga13 5.93 6.17 14.04; Ga14 10.19 6.11 14.14; H125 7.97 6.44 16.67"}, {"state": "the surface after", "formula": "Ga₄₄As₅₆H₂₄", "forms_relaxed_by_dft": 2, "bonded_neighbours_Å": {"As4": "Ga14 2.39, Ga13 2.52, As6 2.51"}, "loewdin_charges_e": {"As4": -0.03, "mean of all atoms": 0.03}, "gap_eV": {"r²SCAN+rVV10": 1.57, "HSE06-D3(BJ)": 2.01}, "band_edges_from_the_vacuum_eV": {"r²SCAN+rVV10": {"highest_filled": -5.35, "lowest_empty": -3.77}, "HSE06-D3(BJ)": {"highest_filled": -5.56, "lowest_empty": -3.55}}, "dipole_e_Å": -0.84, "positions_Å": "As4 8.02 6.72 15.61; As6 8.01 9.23 15.62; Ga13 6.07 6.19 14.10; Ga14 9.47 6.13 13.81"}, {"state": "H in the gas", "formula": "H", "bonded_neighbours_Å": {"H1": "none"}, "loewdin_charges_e": {"H1": 0.0, "mean of all atoms": 0.0}, "moments_muB": {"molecule": 1.0, "H1": 1.0}}]}, "run_times": ["relaxations with the learned potential PET-MAD and D3(BJ), 2 runs (124 to 125 atoms): 31 to 32 s each on 8 vCPUs (AMD EPYC, Intel Xeon).", "r²SCAN+rVV10 relaxation in our DFT code, with the learned potential PET-MAD choosing the steps, 4 runs (124 to 125 atoms): 63 to 4,524 s each on 16 vCPUs (AMD EPYC, Intel Xeon).", "r²SCAN+rVV10 single point in our DFT code, with a search for lower electronic states, 4 runs (124 to 125 atoms): 169 to 406 s each on 16 vCPUs (AMD EPYC, Intel Xeon 6975P-C).", "rev-vdW-DF2 single point in our DFT code, with a search for lower electronic states, 2 runs (124 to 125 atoms): 110 to 314 s each on 16 vCPUs (AMD EPYC).", "RPBE single point in our DFT code, with a search for lower electronic states, 2 runs (124 to 125 atoms): 95 to 161 s each on 16 vCPUs (AMD EPYC).", "HSE06-D3(BJ) single point in our DFT code, with a search for lower electronic states (125 atoms): 742 s on 32 vCPUs (AMD EPYC).", "HSE06-D3(BJ) single point in our DFT code, with a search for lower electronic states (124 atoms): 34 s on one H100.", "ωB97M-V single point in our DFT code, with a search for lower electronic states (124 atoms): 90 s on one H200.", "r²SCAN+rVV10 relaxation of a molecule in our DFT code, with the learned potential PET-MAD choosing the steps (1 atoms): 35 s on 8 vCPUs (AMD EPYC).", "r²SCAN+rVV10 single point of a molecule in our DFT code, with a search for lower electronic states (1 atoms): 34 s on 8 vCPUs (AMD EPYC).", "rev-vdW-DF2 single point of a molecule in our DFT code, with a search for lower electronic states (1 atoms): 10 s on 8 vCPUs (AMD EPYC).", "RPBE single point of a molecule in our DFT code, with a search for lower electronic states (1 atoms): 7 s on 8 vCPUs (AMD EPYC).", "HSE06-D3(BJ) single point of a molecule in our DFT code, with a search for lower electronic states (1 atoms): 8 s on 8 vCPUs (AMD EPYC).", "ωB97M-V single point of a molecule in our DFT code, with a search for lower electronic states (1 atoms): 18 s on 8 vCPUs (AMD EPYC)."]}